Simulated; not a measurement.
{"formula": "K2Fe(SO4)2·2H2O", "space_group": "P-1", "property": "band gap", "method": {"name": "HSE06, without phonons or spin–orbit coupling", "program": "dft", "known_error": "In our tests on 44 magnetic insulators of 3d metals, HSE06 missed the measured gap, mostly an edge of absorption, by 0.7 eV on average, and was usually too wide."}, "notes": ["Excitations within a partly filled d shell can absorb light far below this gap.", "Coordinates of k are in the reciprocal axes of the conventional cell.", "The remaining notes are on the crystal's structure and ground state.", "r²SCAN+U can choose the wrong magnetic order, or give one to a crystal that really has none."], "structure": {"cell": {"a": 6.493, "b": 7.298, "c": 10.683, "alpha": 72.74, "beta": 73.56, "gamma": 69.41}, "sites": [["K", "2i", 0.2091, 0.2484, 0.1004], ["K", "2i", 0.2643, 0.7386, 0.4237], ["Fe", "2i", 0.2489, 0.0246, 0.7512], ["H", "2i", 0.1561, 0.4245, 0.712], ["H", "2i", 0.2748, 0.6498, 0.857], ["H", "2i", 0.352, 0.3288, 0.7945], ["H", "2i", 0.3656, 0.6774, 0.7023], ["S", "2i", 0.2523, 0.7763, 0.075], ["S", "2i", 0.2706, 0.2265, 0.4165], ["O", "2i", 0.0727, 0.3669, 0.3645], ["O", "2i", 0.0997, 0.8799, 0.184], ["O", "2i", 0.143, 0.6561, 0.0424], ["O", "2i", 0.1967, 0.0991, 0.5475], ["O", "2i", 0.2352, 0.7256, 0.7711], ["O", "2i", 0.2864, 0.31, 0.7292], ["O", "2i", 0.3066, 0.9336, 0.9555], ["O", "2i", 0.4017, 0.0904, 0.3211], ["O", "2i", 0.4158, 0.3338, 0.4295], ["O", "2i", 0.4618, 0.6495, 0.1215]], "relaxed_in": "r²SCAN+U (U = 2.5 eV on Fe)", "starting_structure": "a calculated one from the Materials Project"}, "values": {"band_gap_eV": 4.34, "gap_type": "indirect, but nearly direct", "valence_top_at": "zone-boundary point k = (0, 0, 0.5)", "conduction_bottom_at": "zone-boundary point k = (0.5, 0.5, 0)", "least_direct_gap_eV": 4.35, "least_direct_gap_at": "zone-boundary point k = (0.5, 0.5, 0)", "sizes_of_the_largest_moments_within_atomic_spheres_μB": {"Fe": 3.5}}, "ground_state": {"method": "r²SCAN+U", "program": "dft", "energy_above_hull_meV_per_atom": 0, "band_gap_eV": 3.64, "magnetic_order": "antiferromagnetic"}, "run_times": {"this_property": ["HSE06 single point with band energies (38 atoms, 18 k-points, bands at 6 k-points, spin-polarised): 3.0 min on 16 vCPUs (AMD EPYC)."]}}